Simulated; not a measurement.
{"formula": "Fe8Co2Ge", "space_group": "C2/m", "property": "plasma frequency and Fermi velocity", "method": {"name": "r²SCAN", "program": "The DFT code and BoltzTraP2 26.3.1", "known_error": "In our tests on 28 metals, its plasma frequencies missed the measured ones by 13% in the median and were mostly too high, most of all in the magnets Fe and FeSn, at 1.7 and 2.6 times the measured."}, "notes": ["BoltzTraP2 interpolated the bands from 3634 irreducible k-points. The sums over the Fermi surface are at 300 K, without spin–orbit coupling. The plasma frequency is Drude's, unscreened. All electrons are taken to have one mean free path λ, which isn't calculated. Correlations that make electrons heavier are left out.", "These are the figures of the magnetic order that is given, and can change much with that order.", "The remaining notes are on the crystal's structure and ground state.", "r²SCAN puts the magnetic metals Cr, Fe and Co too low in energy beside many of their compounds, so one that has been made can seem unstable, most of all where that element is among its competing phases.", "r²SCAN can give a metal moments that are too large, or that the real one lacks, and can choose the wrong order."], "values": {"plasma_frequency_eV": 4.67, "rms_fermi_velocity_1e5_m_per_s": 4.54, "resistivity_times_mean_free_path_1e-16_ohm_m2": 13.4, "lowest_plasma_frequency_eV": 4.59, "highest_plasma_frequency_eV": 4.78, "resistivity_times_mean_free_path_along_best_axis_1e-16_ohm_m2": 12.4, "resistivity_times_mean_free_path_along_worst_axis_1e-16_ohm_m2": 14.5, "spin_polarisation_of_current_percent": 77}, "structure": {"cell": {"a": 14.516, "b": 2.918, "c": 6.351, "beta": 105.54}, "sites": [["Fe", "4i", 0.0921, 0, 0.4498], ["Fe", "4i", 0.1811, 0, 0.9033], ["Fe", "4i", 0.3581, 0, 0.8154], ["Fe", "4i", 0.4546, 0, 0.2795], ["Co", "4i", 0.273, 0, 0.3654], ["Ge", "2a", 0, 0, 0]], "relaxed_in": "r²SCAN", "starting_structure": "a calculated one from the Alexandria database"}, "ground_state": {"method": "r²SCAN", "program": "dft", "energy_above_hull_meV_per_atom": 53, "magnetic_order": "ferromagnetic"}, "notes_on_the_results": {"notes": ["The plasma frequency is 4.78 eV along b, 4.65 along c and 4.59 normal to the bc plane, with a root mean square of 4.67.", "The resistivity times λ is 12.4 × 10⁻¹⁶ Ω m² along b, 13.3 at 10° from the normal to the bc plane and 14.5 at 10° from c, with a harmonic mean of 13.4.", "The mean plasma frequency is 4.40 eV for the majority spin and 1.58 eV for the minority spin, which add in squares. In these sums the two spins have 0.16 and 0.32 states per eV and atom, with root-mean-square velocities of 7.50 and 1.87 × 10⁵ m/s. With one relaxation time, the current's spin polarisation is 77%, in favour of the majority spin."]}, "run_times": {"this_property": ["r²SCAN single point with band energies, 20 runs (11 atoms, 756 k-points, spin-polarised): from 30 s (bands at 363 k-points) to 68 s (bands at 320 k-points) on 16 vCPUs (AMD EPYC), summing to 16 min.", "BoltzTraP2, band interpolation and Boltzmann transport, 3 runs (11 atoms): from 22 s (15 bands, 176 irreducible k-points) to 30 s (16 bands, 1,332 irreducible k-points) on 4 vCPUs (AMD EPYC), summing to 75 s.", "BoltzTraP2, band interpolation and Boltzmann transport (11 atoms, 16 bands, 3,634 irreducible k-points): 48 s on 32 vCPUs (Intel Xeon).", "Together these used 4.7 vCPU-hours."]}}